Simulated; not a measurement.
{"fragment": "H", "formula": "H", "covered_by": "C2H5*, 8 in the cell, or 5.9 a nm²", "face": "Ru(10-15)", "about": "Part of a network of reactions for the thermal atomic layer deposition of Ru on itself. The slab was cut from the crystal at rev-vdW-DF2's lattice (a = 2.711, c = 4.276 Å), and is 7.2 Å thick, with its lowest 50% of atoms held. It has narrow (0001) terraces, between steps of both close-packed sorts. In rev-vdW-DF2's tests of this slab with Cl, CO and an adatom, a finer k-mesh than the energies' moved an energy of adsorption by up to 0.01 eV (0.6%), a wider cell (where the site was the same) by 0.01 eV (0.6%), and more held layers by 0.13 eV (7.0%), where the percentages are of those energies' mean size.", "method": "Plane-wave PAW DFT in our DFT code. rev-vdW-DF2 made the structures and vibrations, from starts that learned potentials proposed, and r²SCAN+rVV10, optB88-vdW and RPBE are single points on those structures. optB88-vdW is close kin to rev-vdW-DF2, so their agreement shows little. RPBE has no dispersion, so it binds large fragments too weakly, to the slab and to each other. A star marks what is adsorbed. Energies are electronic, with no zero-point energy unless they say so. PET-MAD ran with D3 dispersion. The slab is Ru80, with its lowest 40 atoms held, in a cell of 1.35 nm² by 25 Å, with a dipole correction. Its k-mesh is 2×2 shifted for structures and 3×3 for energies, which are extrapolated from a Gaussian smearing of 0.2 eV. Each energy had a search for lower electronic states. rev-vdW-DF2's also tested for a magnet, and the other methods have spin only where it found one. In a bond or a structure the slab's atoms are marked (s) and the layer's (l), and z is from the slab's highest atom under the layer alone. Atoms count as bonded within 1.22 times the sum of their covalent radii plus 0.1 Å, and hollows of different stacking aren't told apart. Wavenumbers are with the slab held still, so by the reduced mass the stretch of a bond to one of its atoms is too low, by up to about half where that atom is much the lighter. The layer is held still too, so the stretch of a heavy atom's bond to one of its light atoms can be several times too low. The layer's copies are spectators, and whatever the equation names is added to them. Every structure has that same count, which stay whole on the slab but are arranged anew, and its energy is taken against the layer alone, as its own search arranged it, which needn't be the lowest way. What is added can squeeze the spectators into the rest of a small cell, which can cost more than on a wide face at this coverage. Only a metal atom that is added, bare or in a complex, may bond to spectators, and not if one of its ligands is their like. Any other bond to one counts as another species, and so as another step. Whether such a layer would form, or last at a process's temperature, isn't tested here.", "the_layer_alone_in_rev-vdW-DF2": {"copies_by_their_bonds": {"C to 2 Ru; H to 1 Ru": 3, "C to 1 Ru": 2, "C to 3 Ru; H to 1 Ru (×2)": 1, "C to 2 Ru": 1, "C to 3 Ru": 1}}, "known_errors": ["Against 9 binding energies of H, O and small molecules on Ru, Rh and Ir, derived from measurements, the mean absolute error was 0.33 eV (29% of the mean size) in rev-vdW-DF2, 0.49 (43%) in r²SCAN+rVV10, 0.33 (29%) in optB88-vdW and 0.29 (25%) in RPBE. In rev-vdW-DF2, all of them were too strong. RPBE's error is mostly that of NH₃ and two alkanes, which it binds too weakly or not at all. In rev-vdW-DF2, 7 differences between them of over 0.2 eV (0.61 on average) were 25% off, and 100% had the right sign. So rev-vdW-DF2 missed our pass mark (0.2 eV and 25%, with differences under 50% off and 85% right in sign). Trends between faces are barely tested. No measured case had a halogen, a precursor or a large ligand, or was on Mo or a compound.", "That check is of clean faces. Among spectators only two values were checked, water's binding among O on Ru and CO's barrier to burning among O on Rh (with 0.44 of a layer, against the measured 0.5), and the mean absolute error was 0.18 eV (20% of the mean size) in rev-vdW-DF2, 0.33 (37%) in r²SCAN+rVV10, 0.18 (21%) in optB88-vdW and 0.27 (30%) in RPBE. These are too few for a pass.", "A lower arrangement may exist. A fragment that is no step's reactant has seldom had such a start.", "Of 161 random states and tops on covered faces, a search twice as long from another seed found one lower by over 0.1 eV for 29 (18%), by 1.12 eV at most, and only a higher one for 25. It found one for 1 of the 2 that had none.", "In 14 random cases with no spin in the narrower cells, VASP's r²SCAN+rVV10 gave the saddles' heights over their two ends within 0.008 eV of this program's on average (1.0% of their mean size), and 0.04 eV at worst."], "search": "The learned potential PET-MAD relaxed 64 starts, and then 48 changes to the lowest. Some were set aside, as a spectator broke up (5 starts); a spectator rose out of contact with the slab (2 starts). Another learned potential relaxed the lowest again. DFT relaxed 5 of the proposed structures.", "reaction": "0.5 H2(g) → H*", "its_energy_eV": {"covered": {"rev-vdW-DF2": -0.6, "r²SCAN+rVV10": -0.72, "optB88-vdW": -0.54, "RPBE": -0.43, "range": "0.29 eV, 51% of their mean size (0.18 eV without RPBE)", "signs": "agree"}, "clean": {"rev-vdW-DF2": -0.64, "r²SCAN+rVV10": -0.76, "optB88-vdW": -0.61, "RPBE": -0.53}}, "rise_from_the_clean_face_eV": {"rev-vdW-DF2": 0.04, "r²SCAN+rVV10": 0.04, "optB88-vdW": 0.07, "RPBE": 0.1, "range": "0.06 eV, of values near zero (0.03 eV without RPBE)", "signs": "agree"}, "in_rev-vdW-DF2": {"bonded": "H to 2 Ru", "bonded_on_the_clean_face": "H to 2 Ru", "bonds_to_the_slab_Å": {"H1–Ru(s)": [1.78, 1.78]}, "bader_charge_e": -0.24, "work_function_eV": {"the_layer_alone": 3.8, "with_it": 3.82}, "wavenumbers_cm-1": "386 1227 1325", "to_the_nearest_spectators_Å": ["H1–H(l) 2.37", "H1–C(l) 2.57", "H1–C(l) 2.82"], "structure_Å": "H1 0.00 0.00 0.94; Ru(s) -0.10 1.41 -0.15; Ru(s) 0.14 -1.42 -0.12; H(l) -2.12 0.62 1.78; C(l) 0.68 -2.36 1.71; C(l) 0.99 2.62 1.25"}, "run_times": ["a search for a fragment's layers with the learned potential PET-MAD (178 atoms): 8,970 s on 16 vCPUs (AMD EPYC).", "anneals by molecular dynamics, and relaxations with a learned potential, and not DFT (136 atoms): 132 s on one shared H100.", "relaxations with a learned potential, and not DFT, 2 runs (136 to 137 atoms): 3 s each on one shared H100.", "rev-vdW-DF2 relaxation of a slab in our DFT code, 10 runs (136 to 137 atoms): 175 to 1,055 s each on 16 vCPUs (AMD EPYC, Intel Xeon).", "rev-vdW-DF2 single point on a slab in our DFT code, with a search for lower electronic states, 5 runs (136 to 137 atoms): 41 to 1,478 s each on 16 vCPUs (AMD EPYC, Intel Xeon).", "a search for a fragment's poses with the learned potential PET-MAD (81 atoms): 66 s on 16 vCPUs (AMD EPYC).", "a search for a fragment's poses among spectators with the learned potential PET-MAD (137 atoms): 798 s on 16 vCPUs (AMD EPYC).", "r²SCAN+rVV10 single point on a slab in our DFT code, with a search for lower electronic states, 3 runs (136 to 137 atoms): 219 to 323 s each on 16 vCPUs (AMD EPYC).", "optB88-vdW single point on a slab in our DFT code, with a search for lower electronic states, 3 runs (136 to 137 atoms): 66 to 117 s each on 16 vCPUs (AMD EPYC, Intel Xeon).", "RPBE single point on a slab in our DFT code, with a search for lower electronic states, 3 runs (136 to 137 atoms): 86 to 124 s each on 16 vCPUs (AMD EPYC, Intel Xeon).", "rev-vdW-DF2 force constants of an adsorbate by finite differences in our DFT code (137 atoms): 259 s on 16 vCPUs (Intel Xeon)."]}